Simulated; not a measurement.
{"formula": "NaCuPaSe3", "space_group": "Cmcm", "property": "band gap", "method": {"name": "HSE06, without phonons or spin–orbit coupling", "program": "dft", "known_error": "We have no test on such magnets, and in our tests on four magnetic dioxides of actinides HSE06 missed the measured gap by 0.3 eV on average."}, "notes": ["Whether the gap is direct is judged in the zone of the magnetic cell, which is twice as large as the crystal's primitive cell and folds its bands.", "Spin–orbit coupling, which is left out, splits a partly filled f shell, and may change this gap markedly.", "The remaining notes are on the crystal's structure and ground state.", "Few compounds of Pa have been made, so a missing competing phase is likelier than usual.", "A partly filled 5f shell has several states in r²SCAN, and a calculation can end in one that is up to 0.1 eV per atom above the lowest, with another gap and another ranking of the magnetic orders.", "r²SCAN puts the filled 5f levels of protactinium too high and the empty ones too low, so the real gap may be much wider than r²SCAN's.", "r²SCAN can choose the wrong magnetic order, or give one to a crystal that really has none."], "caution": "The crystal's structure or ground state is in some doubt; see the notes after the results.", "values": {"band_gap_eV": 2.08, "gap_type": "indirect", "least_direct_gap_eV": 2.12, "band_gap_with_spin_orbit_eV": null}, "structure": {"cell": {"a": 4.101, "b": 13.461, "c": 10.784}, "sites": [["Na", "4c", 0, 0.2463, 0.25], ["Cu", "4c", 0, 0.5258, 0.25], ["Pa", "4a", 0, 0, 0], ["Se", "4c", 0, 0.9198, 0.25], ["Se", "8f", 0, 0.3633, 0.5726]], "relaxed_in": "r²SCAN", "starting_structure": "a calculated one from the Open Quantum Materials Database"}, "ground_state": {"method": "r²SCAN", "program": "dft", "energy_above_hull_meV_per_atom": 0, "band_gap_eV": 0.74, "band_gap_with_spin_orbit_eV": 0.6, "magnetic_order": "antiferromagnetic"}, "notes_on_the_results": {"notes": ["HSE06 with spin–orbit coupling isn't set up here for magnets. The change that the coupling makes in r²SCAN would leave a gap of 1.94 eV, but what it does to this partly filled shell there needn't hold in HSE06.", "The remaining notes are on the crystal's structure and ground state.", "The ground state's moments on protactinium are the spins alone, without the orbital moments that spin–orbit coupling brings. The real moments on protactinium, and their order, may be quite different, or they may vanish.", "The ground state's band edges weren't searched for again with spin–orbit coupling, so its gap with that may be too wide."]}, "run_times": {"this_property": ["HSE06 single point with band energies, 2 runs (24 atoms, 12 k-points, bands at 8 k-points, spin-polarised): 16 to 21 min each on 32 vCPUs (Intel Xeon).", "PBEsol+U single point, 2 runs (24 atoms, 4 k-points, spin-polarised): 39 s to 9.8 min each on 4 vCPUs (Intel Xeon).", "PBEsol+U search for the lowest filling of the orbitals (24 atoms, 4 k-points, spin-polarised, light settings): 5.3 min on 4 vCPUs (Intel Xeon).", "Together these used 21 vCPU-hours."]}}